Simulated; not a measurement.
{"defect": "Cl in place of O", "place": "2.3 Å from the electrode's outer plane at interface 1", "stack": "monoclinic ZrO₂(010) between TiN(001) electrodes", "series": ["Cl in place of O, in a stack of monoclinic ZrO₂(010) between TiN(001) electrodes, by its depth", "Impurities in place of O at interface 1, in a stack of monoclinic ZrO₂(010) between TiN(001) electrodes, by the element", "Cl in place of O at the interface, for monoclinic ZrO₂ between electrodes, by the electrode"], "model": "The clean cell has 288 atoms and an area of 108 Å², with sides of 10.7 and 10.8 Å. It repeats the electrode and the oxide with no vacuum, so it's a shorted capacitor with two interfaces, whose outer planes of metal are 21.6 Å apart. The electrode is 5 atomic planes of rock-salt TiN(001). It's strained by +3.3% and −2.3% in the plane, to fit the oxide, which has r²SCAN's lattice. The oxide has its exact formula, with no further oxygen for the electrode. From interface 1 to 2, its planes of 8 cations have 12, 12, 16, 16, 16, 16, 13 and 11 O atoms before, between and after them. The electrode has drawn O outwards, so that the oxide's outer layers are rebuilt and have O vacancies of their own. The learned potential PET-MAD annealed its faces from 2200 K, with springs that kept the electrode whole and the layers from mixing. r²SCAN took the lowest of 3 such stacks, tried 14 local disturbances on it (none of the last round lowered it by over 0.06 eV), and relaxed its atoms and period. It is one model, and a real interface has many structures. This stack's scavenging energies on an inner site of N are for the electrode's middle plane. ", "method": "Plane-wave PAW DFT, with waves that fade out about a cutoff of 510 eV and end at 561, a shifted 2×2×1 k-mesh and 0.2 eV of Gaussian smearing, extrapolated to none. The meta-GGA r²SCAN relaxed all the atoms. The screened hybrid HSE06, the meta-GGA LAK and the GGA PBEsol are single points on its structures. Each functional's last run had a search for lower electronic states, and a free spin unless a note says otherwise. A hybrid gives the oxide the widest gap of these, and is the least suited to the metal. The learned potential PET-MAD relaxed 14 starts at this site. r²SCAN relaxed 3 of the resulting forms. Before r²SCAN's lowest form was chosen, another learned potential relaxed 64 distortions of the best so far, and r²SCAN relaxed 3 of the new forms that it gave. The lattice is the clean stack's. Every formation energy includes r²SCAN's step to a 4×4×1 mesh, which is +0.03 eV. The oxide's band edges are its bulk's in the same functional, lined up by the potential at its inner atoms. The cell is neutral, so any charge on the defect comes from the electrodes, whose Fermi level sets it. Every value is for this cell's 9.2 × 10¹³ defects per cm², with no correction to a lone defect. Inside the oxide that density favours smaller charges, lowers a positive defect's levels and raises a negative one's. No value has vibrations or temperature.", "known_errors": "Against 10 measured barriers for electrons, in stacks with stoichiometric interfaces, HSE06 was 1.34 eV off on average (42% of their size), mostly too low. That failed our check, as it did no better between like cases than predicting no change. Against 8 measured barriers for electrons, in stacks with oxidised interfaces, HSE06 was 0.80 eV off on average (25% of their size), mostly too low. That failed our check, as it did no better between like cases than predicting no change. A defect's shift of the barrier had the measured sign in 9 of 9 cases in HSE06, as a median over sites, though 7 of those medians were under 0.1 eV. No formation energy or size of a shift was checked. Where this model's barriers differ from a real gate's, a defect inside the oxide can take another charge there, and its energy differs by about its charge times that. In r²SCAN, doubling the cell's area (at one k-point) lowered the formation energies of charged defects inside the oxide by 0.07 to 0.21 eV in HfO₂ (four cases, averaging 3.5% of their mean size) and by 0.4 to 0.5 eV in SiO₂ (three, 23%). It moved two in amorphous Al₂O₃ by −0.1 and +0.7 eV, the second of which had rebuilt the small cell's glass, and two at an interface by up to 0.06 eV. A harder search, from other random starts, agreed within 0.02 eV in 22 of 23 sampled cases, and lowered one O vacancy in a glass by 1.4 eV (23%). Both used only PET-MAD. Further starts from another learned potential lowered 5 of 50 cases by over 0.1 eV, by a median of 0.4 eV (19%) and up to 4.8, and the method says whether this case had those. No search annealed, so a lower form can still be missed, above all in a glass.", "notes": ["In r²SCAN O125 has left its site, 2.2 Å from the electrode's outer plane at interface 1, for a place 1.9 Å away and 4.1 Å from the electrode's outer plane at interface 1, in the monoclinic ZrO₂. So the values are of the defect together with that rearrangement.", "In LAK and PBEsol the oxide's inner atoms hold a little charge at the Fermi level, in the tails of the electrode's states or in states of their own."], "conventions": "A formation energy exchanges atoms with Cl₂ molecules and O₂ molecules. Edges and peaks count from the Fermi level, and the near atoms' places from the defect, with z rising through the oxide from interface 1 to 2. The barrier runs from the Fermi level to the oxide's conduction edge. The bands' shift fades towards a far electrode because the two are shorted. The barrier's shift follows that of the bands back to the nearer interface, and a positive one raises the electrode's effective work function. A peak is one in the density of Kohn–Sham states on the oxide's atoms near the defect, between −5 and +2.8 eV, and isn't a charge transition level. An orbital of both spins that lay wholly on those atoms would count as two states.", "the_site_in_the_clean_stack_in_r²SCAN": [{"atom": "O124", "bonds_angstrom": ["Zr 1.95", "Zr 2.03", "Ti 2.07"], "bader_charge": -1.3}], "formation_energy_eV": {"HSE06": 4.47, "LAK": 4.58, "r²SCAN": 4.33, "PBEsol": 3.93}, "electron_barrier_of_the_clean_interface_eV": {"HSE06": 0.57, "LAK": 0.39, "r²SCAN": 0.38, "PBEsol": 0.32}, "shift_of_that_barrier_eV": {"HSE06": 0.0, "LAK": 0.01, "r²SCAN": 0.01, "PBEsol": 0.01}, "agreement_of_the_functionals": {"formation_energy": "the same sign in all, with a spread of 0.65 eV, or 15% of its mean size", "shift_of_the_barrier": "within 0.02 eV of zero in all, with a spread of 0.01 eV"}, "relaxed_structure": {"r²SCAN": {"bonds_angstrom": {"Cl289": {"Zr130": 2.53, "Ti105": 2.54, "Zr136": 2.61}}, "new_bonds_between_host_atoms_angstrom": {"O122–Zr134": 2.44, "O125–Zr154": 2.21, "O125–Zr158": 2.16, "Zr129–O140": 2.42, "Zr134–O137": 2.4, "Zr136–O140": 2.1}, "broken_bonds_angstrom": {"N108–Zr133": 3.47, "Ti113–O125": 4.27, "O125–Zr136": 2.88, "Zr133–O137": 2.83, "Zr134–O148": 3.06, "O140–Zr158": 3.25}, "largest_move_of_a_host_atom_angstrom": {"within 5 Å": 1.89, "beyond": 0.4}, "near_atoms_angstrom": {"Cl289": [0.0, 0.0, 0.0], "Zr130": [-2.21, 1.21, -0.1], "Ti105": [-0.26, 0.62, -2.44], "Zr136": [2.46, 0.75, 0.43], "O125": [1.52, -1.64, 1.73], "O142": [-1.72, 1.12, 2.03], "N102": [-0.66, -1.45, -2.42], "N101": [1.75, 0.22, -2.3], "O150": [1.6, 0.97, 2.22], "O126": [-2.88, -0.85, -0.29], "O128": [2.09, 2.48, -0.32], "O149": [-1.54, -1.94, 2.15], "Ti113": [1.38, -1.89, -2.53], "N106": [-2.38, 1.11, -2.26], "Zr156": [-0.07, 1.99, 3.03], "N98": [-0.02, 2.79, -2.33], "O145": [3.54, -0.91, -0.17]}}}, "other_minima_without_the_electronic_search": {"r²SCAN": [{"eV_higher": 0.46, "bonded_to": "two Zr and one Ti"}, {"eV_higher": 0.51, "bonded_to": "two Zr and one Ti"}, {"eV_higher": 0.62, "bonded_to": "three Zr"}]}, "electrons": {"HSE06": {"oxide_edges_nearest_the_defect_in_the_clean_stack_eV": {"valence": -4.64, "conduction": 0.57}, "those_edges_as_the_layer_of_defects_shifts_them_eV": {"valence": -4.67, "conduction": 0.54}, "peaks_that_it_adds_in_that_gap": "none found", "bader_electrons_gained_by_the_electrode": 0.43, "bader_charges": {"Cl289": -0.73, "Zr130": 2.44, "Ti105": 1.81, "Zr136": 2.6}, "their_changes_from_the_clean_stack": {"Zr130": -0.14, "Ti105": -0.1, "Zr136": -0.03}, "spin_on_the_near_atoms_muB": 0.06, "shift_of_the_oxide's_bands_eV_by_distance_from_that_interface": {"5 Å": -0.01, "8 Å": 0.01, "11 Å": -0.01, "14 Å": -0.02, "17 Å": -0.02}}, "LAK": {"oxide_edges_nearest_the_defect_in_the_clean_stack_eV": {"valence": -3.9, "conduction": 0.39}, "those_edges_as_the_layer_of_defects_shifts_them_eV": {"valence": -3.91, "conduction": 0.38}, "peaks_that_it_adds_in_that_gap": "none found", "bader_electrons_gained_by_the_electrode": 0.39, "bader_charges": {"Cl289": -0.75, "Zr130": 2.44, "Ti105": 1.84, "Zr136": 2.58}, "their_changes_from_the_clean_stack": {"Zr130": -0.13, "Ti105": -0.09, "Zr136": -0.05}, "spin_on_the_near_atoms_muB": 0.02, "shift_of_the_oxide's_bands_eV_by_distance_from_that_interface": {"5 Å": 0.0, "8 Å": 0.03, "11 Å": 0.0, "14 Å": -0.01, "17 Å": -0.01}}, "r²SCAN": {"oxide_edges_nearest_the_defect_in_the_clean_stack_eV": {"valence": -3.78, "conduction": 0.38}, "those_edges_as_the_layer_of_defects_shifts_them_eV": {"valence": -3.79, "conduction": 0.37}, "peaks_that_it_adds_in_that_gap": "none found", "bader_electrons_gained_by_the_electrode": 0.39, "bader_charges": {"Cl289": -0.73, "Zr130": 2.4, "Ti105": 1.78, "Zr136": 2.55}, "their_changes_from_the_clean_stack": {"Zr130": -0.13, "Ti105": -0.09, "Zr136": -0.04}, "spin_on_the_near_atoms_muB": 0.02, "shift_of_the_oxide's_bands_eV_by_distance_from_that_interface": {"5 Å": 0.0, "8 Å": 0.02, "11 Å": 0.0, "14 Å": -0.01, "17 Å": -0.01}}, "PBEsol": {"oxide_edges_nearest_the_defect_in_the_clean_stack_eV": {"valence": -3.28, "conduction": 0.32}, "those_edges_as_the_layer_of_defects_shifts_them_eV": {"valence": -3.29, "conduction": 0.3}, "peaks_that_it_adds_in_that_gap": "none found", "bader_electrons_gained_by_the_electrode": 0.37, "bader_charges": {"Cl289": -0.69, "Zr130": 2.29, "Ti105": 1.68, "Zr136": 2.44}, "their_changes_from_the_clean_stack": {"Zr130": -0.13, "Ti105": -0.09, "Zr136": -0.04}, "spin_on_the_near_atoms_muB": 0.0, "shift_of_the_oxide's_bands_eV_by_distance_from_that_interface": {"5 Å": 0.0, "8 Å": 0.03, "11 Å": 0.0, "14 Å": -0.01, "17 Å": -0.01}}}, "run_times": ["search of the defect's forms with the learned potential PET-MAD (288 atoms): 291 s on 16 vCPUs (AMD EPYC).", "relaxation with r²SCAN (288 atoms): 156 s on 16 vCPUs (AMD EPYC).", "single point with r²SCAN, 5 runs (288 atoms): 542 to 1,466 s each on 32 vCPUs (AMD EPYC, AMD EPYC 9755).", "relaxation with r²SCAN, 8 runs (288 atoms): 339 to 1,846 s each on 32 vCPUs (AMD EPYC, AMD EPYC 9755, Intel Xeon).", "relaxations with a learned potential, and not DFT (288 atoms): 18 s on one shared H100.", "single point with HSE06 (288 atoms): 288 s on one H200.", "run in the DFT code that needed a larger machine (288 atoms): 3,509 s on 60 vCPUs (Intel Xeon).", "single point with HSE06 (288 atoms): 298 s on one H100.", "single point with LAK, 2 runs (288 atoms): 827 to 1,263 s each on 32 vCPUs (AMD EPYC, Intel Xeon).", "single point with PBEsol, 2 runs (288 atoms): 513 to 1,752 s each on 32 vCPUs (AMD EPYC, AMD EPYC 9755)."]}